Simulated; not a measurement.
{"formula": "RaMgAs2", "space_group": "Fmm2", "property": "relaxed structure and formation energy", "method": {"name": "r²SCAN+rVV10", "program": "dft", "known_error": "On compounds with a large volume per atom in our tests, it missed measured formation enthalpies by 0.06 eV per atom and volumes by 1.7% on average."}, "notes": ["A learned potential took the relaxation's first steps, and DFT finished it. No distortion of lower symmetry was looked for, except any that an order of spins or orbitals brings, so the crystal may be unstable against one.", "The values with spin–orbit coupling rest on a further run, with no atom moved. All the others leave it out.", "The hull is built from a list of measured and predicted phases of these elements, in the same method. Most of those were relaxed by a learned potential and then loosely by DFT, which in a few left the potential's cell as it was.", "A label such as As1 counts that element's sites, in the structure's order.", "The formation energy is relative to bcc Ra, hcp Mg and grey As.", "Our list of phases has no other structure of this formula, so none was compared.", "Nearly all the compounds of Ra from which the hull is built are copies of like elements' compounds, so a missing competing phase is likelier than usual.", "Radium has no stable isotope, so this crystal is radioactive."], "caution": "Some of these results are doubtful; see the notes after them.", "structure": {"cell": {"a": 6.229, "b": 24.166, "c": 6.047}, "sites": [["Ra", "8c", 0, 0.1098, 0], ["Mg", "8b", 0.25, 0.25, 0.2483], ["As", "8c", 0, 0.1858, 0.4983], ["As", "8d", 0.1982, 0, 0.2961]], "relaxed_in": "r²SCAN+rVV10", "before_relaxation": {"source": "a guess, made by putting other elements into another crystal's structure, with its cell estimated from like compounds, by learned potentials and a fit to DFT's volumes", "space_group": "Fmm2", "cell": {"a": 6.335, "b": 24.338, "c": 6.164}, "sites": [["Ra", "8c", 0, 0.1089, 0], ["Mg", "8b", 0.25, 0.25, 0.2414], ["As", "8c", 0, 0.1866, 0.4915], ["As", "8d", 0.1875, 0, 0.3237]]}}, "values": {"formation_energy_eV_per_atom": -0.977, "energy_above_hull_meV_per_atom": 40, "cohesive_energy_eV_per_atom": 3.38, "band_gap_eV": 0.0, "states_at_fermi_level_per_eV_per_atom": 0.06, "unenhanced_sommerfeld_coefficient_mJ_per_K2_per_mol_of_atoms": 0.15, "density_g_per_cm3": 5.84, "volume_Å3_per_atom": 28.45, "magnetic_order": "none", "formation_energy_with_spin_orbit_eV_per_atom": -0.978, "band_gap_with_spin_orbit_eV": 0.0, "states_at_fermi_level_with_spin_orbit_per_eV_per_atom": 0.06, "dimensions_of_bonding": 3, "is_polar": true, "nearest_neighbours_Å": {"As–As": 2.47, "Mg–As": 2.67, "Ra–As": 3.43}, "neighbours": {"Ra": "8 As at 3.43 to 3.62 Å", "Mg": "4 As at 2.67 Å [MgAs₄ tetrahedron]", "As1": "4 Mg at 2.67 Å and 4 Ra (1 at 3.53, 1 at 3.55 and 2 at 3.62 Å)", "As2": "1 As at 2.47 Å and 4 Ra (2 at 3.43 and 2 at 3.48 Å)"}, "shortest_distances_of_other_pairs_Å": {"Mg–Mg": 3.02}, "lowest_mixture_of_other_formulas": [{"formula": "RaMg2As2", "space_group": "P-3m1", "share_of_atoms": 0.625, "formation_energy_eV_per_atom": -1.082, "structure_is_by_analogy": true}, {"formula": "RaAs2", "space_group": "Pc", "share_of_atoms": 0.375, "formation_energy_eV_per_atom": -0.91, "structure_is_by_analogy": true}], "energy_above_that_mixture_meV_per_atom": 40}, "notes_on_the_results": {"notes": ["The states at the Fermi level are averaged over about 0.1 eV. Its bands overlap so little that this average may be what gives it most of them, so they and the Sommerfeld coefficient are only rough.", "Through its 8 As, Ra shares faces with 5 Ra, edges with 4 Mg, and corners with 8 Ra and 8 Mg. Through its 4 As, Mg shares edges with 4 Ra and 4 Mg, and corners with 8 Ra and 4 Mg (Mg–As–Mg 109°).", "The relaxed crystal is itself among the listed phases, one built by analogy with a form of BaMgAs₂.", "No moments survive from a start with parallel spins.", "It has no gap, as the valence and conduction bands overlap, by at least 0.06 eV.", "With spin–orbit coupling it has no gap, as the valence and conduction bands overlap by at least 0.04 eV. Without it there is none, as they overlap by at least 0.06 eV. The two overlaps come from different k-points, so a change in them needn't all be the coupling's.", "Its bands, in r²SCAN+rVV10, touch or overlap only slightly, and that functional can close a real gap."]}, "run_times": {"relaxation_and_ground_state": ["The learned potential PET-MAD, first guess at the structure, which DFT may not use (8 atoms): 13 s on 4 vCPUs (AMD EPYC).", "r²SCAN+rVV10 single point, 3 runs (8 atoms): from 42 s (128 k-points, light settings) to 1.7 min (40 k-points, spin-polarised) on 4 vCPUs (Intel Xeon), summing to 3.7 min.", "r²SCAN+rVV10 single point (8 atoms, 392 k-points): 31 s on 16 vCPUs (Intel Xeon).", "r²SCAN+rVV10 relaxation (8 atoms, 200 k-points, 6 steps): 82 s on 16 vCPUs (Intel Xeon).", "r²SCAN+rVV10 single point with band energies, 2 runs (8 atoms, 96 k-points): 30 s (bands at 112 k-points) and 1.9 min (bands at 566 k-points) on 16 vCPUs (Intel Xeon).", "r²SCAN+rVV10 single point with band energies, 3 runs (8 atoms, 96 k-points): from 69 s (bands at 10 k-points) to 82 s (bands at 14 k-points) on 4 vCPUs (Intel Xeon), summing to 3.8 min.", "r²SCAN+rVV10 single point with density of states (8 atoms, 135 k-points, 1,080-point k-mesh for the density of states): 35 s on 16 vCPUs (Intel Xeon).", "r²SCAN+rVV10+SOC single point with density of states (8 atoms, 135 k-points, 1,080-point k-mesh for the density of states): 3.2 min on 16 vCPUs (Intel Xeon).", "r²SCAN+rVV10+SOC single point with band energies (8 atoms, 135 k-points, bands at 13 k-points): 1.8 min on 16 vCPUs (Intel Xeon).", "Together these used 3.1 vCPU-hours."]}}